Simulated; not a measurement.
{"formula": "ZrNi9In2", "space_group": "R-3m", "property": "plasma frequency and Fermi velocity", "method": {"name": "r²SCAN", "program": "The DFT code and BoltzTraP2 26.3.1", "known_error": "In our tests on 28 metals, its plasma frequencies missed the measured ones by 13% in the median and were mostly too high, most of all in the magnets Fe and FeSn, at 1.7 and 2.6 times the measured."}, "notes": ["BoltzTraP2 interpolated the bands from 396 irreducible k-points. The sums over the Fermi surface are at 300 K, without spin–orbit coupling. The plasma frequency is Drude's, unscreened. All electrons are taken to have one mean free path λ, which isn't calculated. Correlations that make electrons heavier are left out.", "These are the figures of the magnetic order that is given, and can change much with that order."], "caution": "The crystal's structure or ground state is in some doubt; see the notes after the results.", "structure": {"cell": {"a": 4.794, "c": 23.424}, "sites": [["Zr", "3a", 0, 0, 0], ["Ni", "3b", 0, 0, 0.5], ["Ni", "6c", 0, 0, 0.334], ["Ni", "18h", 0.1653, 0.8347, 0.2506], ["In", "6c", 0, 0, 0.1393]], "relaxed_in": "r²SCAN", "starting_structure": "a calculated one from the Alexandria database"}, "values": {"plasma_frequency_eV": 3.22, "rms_fermi_velocity_1e5_m_per_s": 2.54, "resistivity_times_mean_free_path_1e-16_ohm_m2": 13.5, "lowest_plasma_frequency_eV": 3.14, "highest_plasma_frequency_eV": 3.38, "resistivity_times_mean_free_path_along_best_axis_1e-16_ohm_m2": 11.5, "resistivity_times_mean_free_path_along_worst_axis_1e-16_ohm_m2": 14.8, "spin_polarisation_of_current_percent": 6}, "ground_state": {"method": "r²SCAN", "program": "dft", "energy_above_hull_meV_per_atom": 49, "magnetic_order": "ferromagnetic"}, "notes_on_the_results": {"notes": ["The plasma frequency is 3.14 eV in the ab plane and 3.38 along c, with a root mean square of 3.22.", "The resistivity times λ is 14.8 × 10⁻¹⁶ Ω m² in the ab plane and 11.5 along c, with a harmonic mean of 13.5.", "The mean plasma frequency is 2.34 eV for the majority spin and 2.21 eV for the minority spin, which add in squares. In these sums the two spins have 0.22 and 0.58 states per eV and atom, with root-mean-square velocities of 3.52 and 2.05 × 10⁵ m/s. With one relaxation time, the current's spin polarisation is 6%, in favour of the majority spin.", "The remaining notes are on the crystal's structure and ground state.", "DFT often gives a metal weak moments that the real one lacks, so this one's may not be real."]}, "run_times": {"this_property": ["r²SCAN single point with band energies, 5 runs (12 atoms, 784 k-points, spin-polarised): from 23 s (bands at 144 k-points) to 69 s (bands at 58 k-points) on 16 vCPUs, summing to 3.8 min.", "BoltzTraP2, band interpolation and Boltzmann transport, 3 runs (12 atoms, 20 bands): from 6 s (144 irreducible k-points) to 9 s (396 irreducible k-points) on 4 vCPUs (Intel Xeon), summing to 22 s.", "Together these used 62 vCPU-minutes."]}}